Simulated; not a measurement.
{"material": "amorphous SiO₂/largely crystalline HfO₂ with an oxide layer of 75% Pb and 25% V", "family": "dipole layers between amorphous silica and largely crystalline hafnia", "design": {"dopant": "Pb", "codopant": "V", "share": 25}, "added_cations_1e14_per_cm2": {"Pb": 5.44, "V": 1.81}, "method": "Learned potentials made this structure. NEP89 quenched the two films, and PET-MAD relaxed them, and then, with every mass set to 25 u, melted the middle of the stack at 5000 K, held it at 3200 K for 4.5 ps, cooled it to 1400 K in 9 ps and then to 100 K, and relaxed it. r²SCAN at 500 eV (PAW, Γ point, dipole correction) then relaxed it for up to 12 steps, towards 0.12 eV/Å. Atoms tagged 0 stayed where the potentials put them, and those tagged 2 moved as one body. The undoped stacks' and crystalline oxides' values were calculated beforehand in the DFT code, with the same PAW files. A threshold shift is the vacuum step of a blank, which is the same stack with a layer of HfO₂, less this stack's.", "check_against_measurements": "This method missed its check: for six elements, differences between mean shifts were 0.32 V off, where 0.25 was allowed and predicting no change gives 0.44. That supports a large change's direction, and not its size. The other quantities are unchecked. No measured shift was compared for Pb. No measured shift was compared for V.", "limits": "There is no silicon channel, gate metal or fixed charge, and the layer was put at the interface by hand. The potentials have no explicit long-range electrostatics. PET-MAD's energies favour large dipoles more than r²SCAN's do, so it probably exaggerates differences between layers. The slab's free faces can set its gap. The melt's height is fixed by an assumed volume for each oxide, which the added thickness mostly repeats.", "note": "This is one small glass. Its step scatters from glass to glass by 0.6 to 1.2 V, depending on the layer, so only the mean of many is a prediction. A state's shares are as the DFT code divides it among the atoms, and another division would give other shares.", "zero_of_the_shifts": "The blank only adds HfO₂ to HfO₂, which should shift nothing, yet its vacuum step lies 0.26 ± 0.05 V from that of the stack with no layer, for an unknown cause. So the zero of these shifts is unsure by about that much, and those from the blank were mostly more negative than the measured ones.", "threshold_shift_of_all_cells_V": {"mean": -0.784, "standard_error": 0.07, "cells": 127, "mean_from_the_stack_with_no_layer": -0.523}, "r2SCAN": {"vacuum_step_hafnia_less_silica_eV": -0.591, "slab_gap_eV": 2.564, "highest_filled_state_shares": {"O": 0.88, "Si": 0.0, "Hf": 0.05, "Pb": 0.07, "V": 0.0}, "lowest_empty_state_shares": {"O": 0.28, "Si": 0.01, "Hf": 0.01, "Pb": 0.01, "V": 0.69}, "threshold_shift_V": -0.979, "largest_force_left_eV_per_angstrom": 1.427, "dopants": {"Pb": {"effective_coordination_number": 3.22, "oxygen_bond_angstrom": 2.329, "share_of_its_oxygens_on_Si": 0.29, "share_of_its_oxygens_on_Hf": 0.65}, "V": {"effective_coordination_number": 4.18, "oxygen_bond_angstrom": 1.741, "share_of_its_oxygens_on_Si": 0.56, "share_of_its_oxygens_on_Hf": 0.11}}, "Si_O_Si_bridges": 43, "oxygens_on_one_Si": 10, "O_O_bonds": 0}, "structure_from_the_learned_potentials": {"cell_angstrom": [10.5, 10.5, 30.0], "elements": "O Si Si O O Si Si O O Si O O O O O O Si Si O O O O O Si O O O O O Si O O Si Si Si O O O O O Si O Si O O Si O Si O O O O O O Si Si Si O Si O Si O O O O O Si Si Si O O O O O O O Hf O O Hf Hf O Hf O Hf O O Hf O O O Hf O O Hf O Hf O O Hf O O O O Hf O O O Hf Hf O O O Hf O Hf O Hf O O O Hf O Hf O Hf O O O Hf O O Hf O O Hf O Hf O O O Hf O O O O Pb Pb O O O O Pb Pb O O Pb V Pb V O O O", "tags": "0111011010010010000011001111000001011000110100110100011000110100110110001221211212112121121222211112112222122112222121112112211212111221221121221111111111111111111", "positions_angstrom": [[3.617, 1.126, 7.536], [0.083, 2.654, 11.109], [8.114, 1.306, 12.045], [8.089, 0.861, 10.465], [2.63, 7.328, 5.709], [6.944, 5.938, 11.902], [3.024, 1.88, 11.592], [6.095, 4.151, 5.946], [6.075, 6.279, 15.135], [1.507, 3.139, 6.332], [9.418, 0.23, 6.163], [1.97, 8.258, 10.152], [2.141, 4.634, 6.093], [0.182, 6.115, 6.155], [6.108, 2.963, 10.312], [10.441, 2.784, 6.0], [6.279, 2.517, 6.136], [1.749, 6.162, 6.485], [7.219, 9.412, 7.015], [8.988, 1.961, 8.086], [3.338, 0.458, 12.278], [9.401, 2.315, 12.183], [2.459, 2.173, 5.435], [8.832, 9.543, 7.116], [6.244, 4.562, 12.486], [4.588, 8.873, 11.06], [6.899, 0.875, 15.192], [3.301, 8.575, 13.272], [9.32, 8.074, 6.719], [2.61, 7.685, 8.805], [4.846, 8.746, 6.476], [6.202, 2.205, 7.735], [6.778, 5.261, 6.937], [6.987, 10.167, 14.126], [9.443, 6.507, 7.091], [0.075, 1.388, 10.065], [6.736, 2.016, 12.52], [1.699, 2.822, 7.927], [9.465, 6.393, 8.722], [7.808, 2.2, 5.685], [0.214, 5.973, 15.0], [5.744, 6.505, 10.965], [3.26, 8.761, 6.252], [0.096, 6.44, 11.2], [5.09, 1.649, 5.42], [9.194, 1.832, 6.461], [2.995, 1.596, 10.012], [4.251, 9.595, 12.469], [9.324, 9.931, 8.614], [8.14, 5.498, 10.865], [3.969, 6.852, 9.118], [2.619, 8.9, 7.73], [6.53, 4.688, 8.436], [1.564, 2.643, 11.854], [5.792, 3.155, 11.876], [3.077, 2.262, 8.563], [6.088, 8.315, 7.382], [6.265, 6.781, 6.892], [9.61, 5.59, 10.214], [10.289, 4.062, 10.32], [3.602, 1.123, 5.905], [4.18, 2.925, 12.098], [8.343, 5.433, 6.592], [1.749, 6.509, 8.093], [7.425, 8.82, 14.954], [8.173, 0.01, 13.013], [5.746, 3.326, 8.813], [9.213, 0.918, 9.294], [5.052, 7.638, 10.104], [5.972, 8.356, 9.015], [3.092, 10.142, 5.402], [4.138, 3.494, 8.663], [1.431, 8.089, 18.478], [0.181, 7.862, 22.574], [0.23, 9.613, 24.529], [1.456, 9.617, 20.947], [1.596, 9.611, 23.054], [9.953, 1.76, 16.185], [6.943, 8.058, 19.0], [6.845, 2.604, 23.073], [8.413, 8.155, 20.314], [5.433, 0.859, 22.584], [8.062, 1.936, 16.504], [4.164, 9.55, 20.847], [9.436, 4.355, 24.165], [6.868, 9.41, 21.036], [8.288, 9.609, 24.594], [10.066, 3.998, 20.54], [8.036, 6.704, 16.64], [7.956, 4.354, 22.786], [4.369, 5.892, 20.469], [6.844, 6.105, 23.072], [3.031, 9.609, 24.589], [8.29, 6.108, 24.594], [1.595, 2.61, 23.052], [5.858, 0.584, 19.071], [5.328, 7.888, 20.397], [2.944, 0.948, 19.652], [0.953, 0.336, 18.426], [6.848, 9.606, 23.068], [9.278, 9.952, 20.054], [4.411, 3.185, 20.147], [5.474, 2.604, 24.545], [5.429, 4.354, 22.586], [1.594, 6.111, 23.054], [2.711, 7.862, 22.77], [7.804, 2.67, 18.361], [7.959, 7.856, 22.781], [9.435, 7.857, 24.164], [6.124, 4.466, 20.355], [6.835, 6.389, 21.012], [5.43, 7.85, 22.586], [8.289, 2.604, 24.598], [9.437, 0.858, 24.163], [5.475, 6.103, 24.545], [2.693, 9.435, 19.324], [0.179, 4.36, 22.573], [4.716, 1.093, 20.557], [8.224, 4.544, 20.081], [9.394, 6.739, 19.122], [0.232, 2.61, 24.53], [8.296, 4.995, 18.014], [6.682, 2.434, 20.939], [4.178, 4.358, 24.166], [5.474, 9.607, 24.535], [2.928, 4.53, 20.219], [1.163, 5.627, 20.619], [2.713, 0.859, 22.768], [2.455, 4.951, 18.397], [4.178, 7.858, 24.166], [7.363, 6.958, 13.018], [9.5, 2.081, 20.377], [0.664, 0.858, 20.311], [2.709, 4.363, 22.77], [0.231, 6.108, 24.531], [7.833, 1.042, 19.594], [0.184, 0.864, 22.572], [4.179, 0.857, 24.165], [6.285, 5.047, 18.408], [1.442, 2.825, 20.866], [7.962, 0.857, 22.778], [0.842, 6.272, 18.556], [3.032, 2.61, 24.581], [3.032, 6.112, 24.586], [1.296, 9.928, 14.818], [5.582, 9.941, 13.319], [0.188, 8.668, 11.194], [1.064, 3.195, 16.713], [3.189, 8.609, 16.092], [0.316, 5.83, 16.601], [8.123, 0.237, 17.707], [10.272, 4.202, 18.518], [5.49, 4.524, 16.341], [10.209, 9.8, 16.974], [1.285, 7.099, 14.388], [7.746, 3.988, 16.242], [5.936, 9.306, 17.396], [2.283, 8.622, 14.757], [1.886, 5.493, 12.566], [7.606, 7.011, 15.006], [9.264, 6.383, 14.469], [0.793, 4.618, 14.286], [4.264, 8.291, 18.711]]}, "structure_after_r2SCAN": {"cell_angstrom": [10.5, 10.5, 30.0], "elements": "O Si Si O O Si Si O O Si O O O O O O Si Si O O O O O Si O O O O O Si O O Si Si Si O O O O O Si O Si O O Si O Si O O O O O O Si Si Si O Si O Si O O O O O Si Si Si O O O O O O O Hf O O Hf Hf O Hf O Hf O O Hf O O O Hf O O Hf O Hf O O Hf O O O O Hf O O O Hf Hf O O O Hf O Hf O Hf O O O Hf O Hf O Hf O O O Hf O O Hf O O Hf O Hf O O O Hf O O O O Pb Pb O O O O Pb Pb O O Pb V Pb V O O O", "tags": "0111011010010010000011001111000001011000110100110100011000110100110110001221211212112121121222211112112222122112222121112112211212111221221121221111111111111111111", "positions_angstrom": [[3.617, 1.126, 7.536], [0.072, 2.596, 11.151], [8.077, 1.241, 12.02], [8.049, 0.854, 10.429], [2.63, 7.328, 5.709], [6.92, 5.85, 11.815], [3.01, 1.789, 11.589], [6.095, 4.151, 5.946], [5.906, 6.192, 14.945], [1.507, 3.139, 6.332], [9.418, 0.23, 6.163], [1.959, 8.22, 10.156], [2.141, 4.634, 6.093], [0.182, 6.115, 6.155], [6.103, 2.934, 10.299], [10.441, 2.784, 6.0], [6.279, 2.517, 6.136], [1.749, 6.162, 6.485], [7.219, 9.412, 7.015], [8.988, 1.961, 8.086], [3.353, 0.358, 12.248], [9.355, 2.255, 12.179], [2.459, 2.173, 5.435], [8.832, 9.543, 7.116], [6.23, 4.499, 12.455], [4.556, 8.744, 11.057], [6.714, 0.72, 15.027], [3.246, 8.483, 13.293], [9.32, 8.074, 6.719], [2.61, 7.685, 8.805], [4.846, 8.746, 6.476], [6.202, 2.205, 7.735], [6.778, 5.261, 6.937], [6.939, 9.997, 14.005], [9.443, 6.507, 7.091], [0.057, 1.362, 10.071], [6.701, 1.944, 12.497], [1.699, 2.822, 7.927], [9.465, 6.393, 8.722], [7.808, 2.2, 5.685], [0.028, 5.705, 14.69], [5.757, 6.365, 10.818], [3.26, 8.761, 6.252], [0.077, 6.413, 11.194], [5.09, 1.649, 5.42], [9.194, 1.832, 6.461], [2.992, 1.577, 9.999], [4.199, 9.463, 12.436], [9.324, 9.931, 8.614], [8.149, 5.397, 10.837], [3.969, 6.852, 9.118], [2.619, 8.9, 7.73], [6.53, 4.688, 8.436], [1.553, 2.516, 11.88], [5.772, 3.088, 11.86], [3.077, 2.262, 8.563], [6.088, 8.315, 7.382], [6.265, 6.781, 6.892], [9.62, 5.555, 10.214], [10.347, 4.027, 10.362], [3.602, 1.123, 5.905], [4.167, 2.839, 12.087], [8.343, 5.433, 6.592], [1.749, 6.509, 8.093], [7.418, 8.685, 14.853], [8.129, -0.095, 12.925], [5.746, 3.326, 8.813], [9.199, 0.909, 9.293], [5.072, 7.576, 10.078], [5.972, 8.356, 9.015], [3.092, 10.142, 5.402], [4.138, 3.494, 8.663], [1.15, 7.784, 18.152], [-0.18, 7.595, 22.268], [-0.132, 9.346, 24.223], [1.128, 9.341, 20.647], [1.234, 9.344, 22.748], [9.752, 1.537, 16.045], [6.628, 7.785, 18.708], [6.483, 2.338, 22.766], [8.088, 7.894, 20.062], [5.072, 0.593, 22.278], [7.854, 1.747, 16.329], [3.828, 9.275, 20.532], [9.075, 4.089, 23.858], [6.531, 9.17, 20.716], [7.927, 9.342, 24.288], [9.726, 3.731, 20.25], [7.916, 6.462, 16.438], [7.594, 4.088, 22.48], [4.035, 5.63, 20.149], [6.483, 5.839, 22.766], [2.67, 9.343, 24.282], [7.929, 5.842, 24.288], [1.234, 2.344, 22.745], [5.523, 0.328, 18.775], [4.982, 7.605, 20.063], [2.609, 0.695, 19.344], [0.637, 0.006, 18.174], [6.486, 9.34, 22.762], [8.946, 9.682, 19.818], [4.08, 2.908, 19.846], [5.113, 2.338, 24.238], [5.067, 4.087, 22.28], [1.233, 5.845, 22.748], [2.349, 7.595, 22.464], [7.419, 2.419, 18.143], [7.597, 7.59, 22.474], [9.073, 7.591, 23.858], [5.798, 4.188, 20.035], [6.49, 6.126, 20.7], [5.069, 7.584, 22.279], [7.928, 2.338, 24.291], [9.075, 0.591, 23.857], [5.114, 5.836, 24.239], [2.35, 9.187, 19.022], [-0.183, 4.093, 22.266], [4.374, 0.815, 20.258], [7.891, 4.291, 19.829], [9.104, 6.47, 18.892], [-0.13, 2.344, 24.224], [7.987, 4.78, 17.78], [6.337, 2.157, 20.651], [3.816, 4.092, 23.86], [5.112, 9.34, 24.229], [2.608, 4.242, 19.977], [0.853, 5.386, 20.341], [2.351, 0.592, 22.462], [2.108, 4.604, 18.146], [3.816, 7.591, 23.86], [7.241, 6.952, 12.881], [9.17, 1.823, 20.065], [0.318, 0.583, 20.038], [2.347, 4.096, 22.464], [-0.131, 5.842, 24.224], [7.498, 0.761, 19.372], [-0.178, 0.598, 22.266], [3.817, 0.591, 23.858], [5.955, 4.794, 18.101], [1.103, 2.562, 20.575], [7.6, 0.59, 22.471], [0.539, 5.992, 18.293], [2.67, 2.343, 24.275], [2.67, 5.845, 24.279], [0.688, 9.497, 13.275], [5.536, 9.738, 13.249], [0.053, 8.719, 11.061], [0.903, 3.028, 16.474], [2.007, 9.275, 15.672], [0.186, 5.473, 16.283], [7.853, -0.008, 17.482], [9.926, 3.962, 18.225], [5.302, 4.31, 15.978], [9.886, 9.574, 16.701], [1.09, 6.913, 14.171], [7.501, 3.775, 15.984], [5.671, 9.104, 17.143], [1.739, 8.599, 14.188], [1.872, 5.474, 12.31], [7.464, 6.86, 14.828], [9.041, 6.084, 14.25], [0.647, 4.458, 13.85], [3.938, 8.05, 18.367]]}, "run_times": ["melt and quench of 2 cells with the learned potential PET-MAD, 64 runs (163 atoms): 3,244 to 5,828 s each on 4 vCPUs (AMD EPYC, Intel Xeon).", "r²SCAN relaxation, 127 runs (163 atoms): 108 to 819 s each on 16 vCPUs (AMD EPYC, Intel Xeon).", "HSE06 single point, 4 runs (163 atoms): 756 to 891 s each on 16 vCPUs (AMD EPYC)."]}